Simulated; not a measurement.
{"formula": "Ba2Au2SbAs", "space_group": "P-6m2", "property": "Mössbauer parameters", "of": {"nucleus": "197Au"}, "method": {"name": "r²SCAN+rVV10", "program": "dft", "known_error": "Those of linear gold(I) were 11 to 38% too small, and those of square-planar gold(III) up to 1.9 mm/s off, most of all where the measured one is near zero."}, "notes": ["Spin–orbit coupling is left out, which can move the gradients at and beside Au and Sb. In our tests it moved some heavy elements' by next to nothing, and Bi's in Bi₂Se₃ by over half.", "The line was fitted to shifts from −1.47 to +2.45 mm/s, so one outside that range may be further off."], "caution": "The crystal's structure or ground state is in some doubt; see the notes after the results.", "values": {"sites": {"Au1": {"isomer_shift_mm_per_s": null, "quadrupole_splitting_mm_per_s": 4.51, "Vzz_1e21_V_per_m2": 42.5, "asymmetry": 0, "Vzz_axis": "along c"}, "Au2": {"isomer_shift_mm_per_s": null, "quadrupole_splitting_mm_per_s": 5.04, "Vzz_1e21_V_per_m2": 47.5, "asymmetry": 0, "Vzz_axis": "along c"}}}, "structure": {"cell": {"a": 4.67, "c": 9.172}, "sites": [["Ba", "2g", 0, 0, 0.24], ["Au", "1c", "1/3", "2/3", 0], ["Au", "1f", "2/3", "1/3", 0.5], ["Sb", "1d", "1/3", "2/3", 0.5], ["As", "1e", "2/3", "1/3", 0]], "relaxed_in": "r²SCAN+rVV10", "starting_structure": "a calculated one from the Open Quantum Materials Database"}, "ground_state": {"method": "r²SCAN+rVV10", "program": "dft", "energy_above_hull_meV_per_atom": 14, "magnetic_order": "none"}, "notes_on_the_results": {"notes": ["The parameters are for atoms at rest. Velocities are for the γ ray of 77.3 keV. The splitting has the sign of eQVzz, for the ground level's tabulated quadrupole moment Q of +547 mb (Stone, IAEA, INDC(NDS)-0833, 2021). A site's number counts its element's sites in the structure's order.", "At Au1 the isomer shift comes out as +3.19 mm/s.", "At Au2 the isomer shift comes out as +3.34 mm/s.", "By Löwdin's projections in the DFT code, Au1's d orbitals hold 9.67 electrons, and dxy + dx²−y² − (dxz + dyz)/2 − dz² is −0.04, with z along the axis of Vzz; Au2's d orbitals hold 9.69 electrons, and dxy + dx²−y² − (dxz + dyz)/2 − dz² is −0.04, with z along the axis of Vzz. These counts move charge from anions to cations, so they compare only between sites with like neighbours, and to about 0.03 electron. A positive imbalance makes Vzz more positive, but uneven p orbitals, which aren't counted, often outweigh it.", "The isomer shift is against a source in Pt, from the density at the nucleus by a straight line that is fitted to the measured shifts of 12 sites. It misses those by nearly a fifth of their range, so the shift isn't given as a value.", "The remaining notes are on the crystal's structure and ground state.", "The ground state's bands, in r²SCAN+rVV10, touch or overlap only slightly, and that functional can close a real gap."]}, "run_times": {"this_property": ["r²SCAN+rVV10 single point with electric field gradients (6 atoms, 2,700 k-points): 88 s on 4 vCPUs (Intel Xeon).", "r²SCAN+rVV10 single point with electric field gradients on a coarser k-mesh as a check (6 atoms, 1,372 k-points): 37 s on 4 vCPUs (Intel Xeon).", "r²SCAN+rVV10 single point (6 atoms, 726 k-points): 33 s on 4 vCPUs (AMD EPYC).", "Together these used 11 vCPU-minutes."]}}